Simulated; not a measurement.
{"formula": "Ba3Sb2O", "space_group": "Cmcm", "property": "Mössbauer parameters", "of": {"nucleus": "121Sb"}, "method": {"name": "r²SCAN+rVV10", "program": "dft", "known_error": "In our tests its isomer shifts missed 16 measured ones by 0.5 mm/s on average, and its quadrupole couplings missed 83 measured ones of various elements, three of them Sb's, by 10% in the median."}, "notes": ["The parameters are for atoms at rest. Velocities are for the γ ray of 37.13 keV. The coupling is eQVzz, for the ground level's tabulated quadrupole moment Q of −543 mb (Stone, IAEA, INDC(NDS)-0833, 2021).", "The isomer shift is against InSb, from the density at the nucleus by a straight line that is fitted to the measured shifts of 16 sites. In our tests that line put InSb itself at +0.47 mm/s, and not at zero. How well it ranks similar crystals hasn't been tested.", "Spin–orbit coupling is left out, which can move the gradients at and beside Sb. In our tests it moved some heavy elements' by next to nothing, and Bi's in Bi₂Se₃ by over half.", "The remaining notes are on the crystal's structure and ground state.", "With spin–orbit coupling a gap in r²SCAN+rVV10 is usually too narrow, so it needn't be nearer the real one than the gap without."], "caution": "The crystal's structure or ground state is in some doubt; see the notes after the results.", "structure": {"cell": {"a": 11.327, "b": 9.769, "c": 7.311}, "sites": [["Ba", "4c", 0, 0.1559, 0.25], ["Ba", "8e", 0.345, 0, 0], ["Sb", "8g", 0.1262, 0.816, 0.25], ["O", "4c", 0, 0.4182, 0.25]], "relaxed_in": "r²SCAN+rVV10", "starting_structure": "a calculated one from the Alexandria database"}, "values": {"sites": {"Sb": {"isomer_shift_mm_per_s": 0.55, "quadrupole_coupling_mm_per_s": -18.88, "Vzz_1e21_V_per_m2": 43.1, "asymmetry": 0.09, "Vzz_axis": "along a (towards a neighbouring Sb)"}}}, "ground_state": {"method": "r²SCAN+rVV10", "program": "dft", "energy_above_hull_meV_per_atom": 60, "magnetic_order": "none"}, "notes_on_the_results": {"notes": ["By Löwdin's projections, Sb's valence shell holds 1.56 s and 3.77 p electrons, of which the p orbital along the axis of Vzz holds 0.94 electrons, and the two across it 1.42 each on average. These counts move charge from anions to cations, so they compare only between sites with like neighbours, and to about 0.03 electron. In our tests such counts followed large changes of a gradient, but not always those of about 10%. In a few test crystals an s electron was worth about −19 mm/s of shift, and a p electron +1.", "The remaining notes are on the crystal's structure and ground state.", "The crystal lies 60 meV per atom above another structure of this formula, a measured one (COD 2011977) in space group Pbam.", "In r²SCAN+rVV10, a gap as narrow as this crystal's is often half the real one, or less."]}, "run_times": {"this_property": ["r²SCAN+rVV10 single point with electric field gradients (12 atoms, 96 k-points): 27 s on 4 vCPUs (Intel Xeon).", "r²SCAN+rVV10 single point (12 atoms, 96 k-points): 35 s on 4 vCPUs (Intel Xeon).", "Together these used 4.1 vCPU-minutes."]}}